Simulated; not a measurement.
{"formula": "GeAsSe", "space_group": "Pnna", "property": "a dopant's or impurity's charge states, levels and formation energy", "of": {"defect": "O on Se's site"}, "series": ["Guests on Se's site in GeAsSe (Pnna)", "O on Se's site in different crystals"], "results": {"r²SCAN+rVV10": {"method": {"name": "r²SCAN+rVV10 supercell at one k-point, searched from several starting structures in PBEsol, corrected for its size, and set against HSE06's band edges, with the energies of the states that are stable or nearly so from a larger supercell of 96 atoms", "program": "VASP 6.6.1 for the supercells and the alignment of the band edges, and our DFT code for the host's permittivities, gap in HSE06 and competing phases, with our own scripts for the search, the relaxations and the size correction", "known_error": "As it's run here, against 16 measured levels of s and p elements on a site (12 in Si or Ge), this method was 0.09 eV off on average, or 7% of the gap (34% at worst), where guessing mid-gap is 31% off. That passed our mark. It gave no value for 2 more. The tests of the method as it's run here weren't blind: the calculation, and our rules for which values count, were refined after results on those cases had been seen, though nothing was fitted to them. Formation energies were checked only for 8 interstitial 3d metals in Si, and were 0.43 eV (16%) from measured ones on average, and mostly too low.", "formation_energies": "They are VASP's, all raised by 0.06 eV, which is our DFT code's difference from it on single points at a charge of 0, each with its own elements. That is because VASP's PAW files here are lighter."}, "values": {"host_band_gap_in_HSE06_eV": 2.27, "stable_charges": [0, -2], "further_charges_may_be_stable": true, "transition_levels": [{"charges": "0/-2", "above_valence_band_eV": 2.17, "below_conduction_band_eV": 0.1}], "formation_energy_with_fermi_level_at_valence_band_top_eV": {"0": 0.8, "-2": 5.14}, "formation_energy_with_fermi_level_in_mid_gap_eV": 0.8, "growth_for_these_energies": {"favours_the_defect": "most", "chemical_potentials_from_elements_at_0_K_eV": {"O": -2.77, "Se": -0.43}, "in_equilibrium_with": ["solid GeAs₂ from the Materials Project", "solid GeO₂ from the Materials Project"]}}, "bader_charges": {"method": "Bader's partition of r²SCAN+rVV10's density in our DFT code, on VASP's structures and spins, in units of e. They are usually much smaller than formal charges.", "by_the_cell's_charge": {"0": {"guest": -1.21, "atom_that_it_replaces": -0.55, "nearest_neighbours": [{"element": "Ge", "count": 2, "mean_charge": 1.05, "in_the_perfect_crystal": 0.71}]}, "−2": {"guest": -1.23, "atom_that_it_replaces": -0.55, "nearest_neighbours": [{"element": "Ge", "count": 2, "mean_charge": 1.03, "in_the_perfect_crystal": 0.71}]}}}, "second_code": {"method": "Our DFT code repeated the stable states in r²SCAN+rVV10 as single points on VASP's structures and spins, with its own PAW files and its own energies of the elements. It then searched each for a lower electronic state, with the spin free and the atoms held. The structures, the band edges, any change in a larger supercell and any hydrogen-like estimate are taken from the first calculation, so those aren't checked.", "formation_energy_from_the_elements_in_mid_gap": {"VASP_eV": -1.59, "dft_eV": -1.53, "difference_as_percent": 3.5}, "search_by_charge": {"0": "It found no state more than 0.05 eV lower.", "−2": "It found no state more than 0.05 eV lower."}}}, "HSE06": {"method": {"name": "HSE06 supercell at one k-point, with the atoms relaxed from where r²SCAN+rVV10 left them after a search in PBEsol, and corrected for its size, with r²SCAN+rVV10's changes of energy in a larger supercell of 96 atoms", "program": "Our DFT code, after the semilocal runs in VASP 6.6.1, with our own scripts for the search, the relaxations and the size correction", "known_error": "As it's run here, against 18 measured levels of s and p elements on a site (13 in Si or Ge), this method was 0.08 eV off on average, or 9% of the gap (36% at worst), and mostly too high, where guessing mid-gap is 32% off. That passed our mark. The tests of the method as it's run here weren't blind: the calculation, and our rules for which values count, were refined after results on those cases had been seen, though nothing was fitted to them."}, "values": {"host_band_gap_eV": 2.29, "stable_charges": null, "transition_levels": [{"charges": "0/-2", "above_valence_band_eV": null, "below_conduction_band_eV": null}]}}, "DD-RSH-CAM": {"method": {"name": "DD-RSH-CAM supercell at one k-point, with the atoms relaxed from where r²SCAN+rVV10 left them after a search in PBEsol, and corrected for its size, with r²SCAN+rVV10's changes of energy in a larger supercell of 96 atoms", "program": "Our DFT code, after the semilocal runs in VASP 6.6.1, with our own scripts for the search, the relaxations and the size correction", "known_error": "As it's run here, against 16 measured levels of s and p elements on a site (13 in Si or Ge), this method was 0.10 eV off on average, or 10% of the gap (42% at worst), and mostly too high, where guessing mid-gap is 31% off. That passed our mark. It gave no value for 2 more. The tests of the method as it's run here weren't blind: the calculation, and our rules for which values count, were refined after results on those cases had been seen, though nothing was fitted to them."}, "values": {"host_band_gap_eV": 2.46, "stable_charges": null, "transition_levels": [{"charges": "0/-2", "above_valence_band_eV": null, "below_conduction_band_eV": null}]}}}, "agreement": "This defect has settled charges or levels only in r²SCAN+rVV10, so no other functional confirms them.", "formation_energy_from_the_elements_in_mid_gap": {"about": "The guest comes from its element at 0 K, and any atom that it replaces returns to its own, so no compound limits their chemical potentials. The Fermi level is in the middle of HSE06's gap, and each method has its own lowest charge there. The elements have r²SCAN's structures and magnetic orders in each method, but for weak moments and moves worth under 0.05 eV, and any change that r²SCAN found in a larger supercell is added in each. Unless it's noted otherwise, the r²SCAN and rev-vdW-DF2 values are VASP's, shifted by our DFT code's difference from it on single points in r²SCAN. The HSE06 value comes from the same code and supercells as its levels, with no dispersion forces. The rev-vdW-DF2 value comes from single points in VASP on r²SCAN's structures and spins, at each charge within 0.5 eV of the lowest in r²SCAN. HSE06's and rev-vdW-DF2's formation energies haven't been checked against measurements.", "r²SCAN+rVV10": {"program": "VASP, shifted towards our DFT code", "charge": 0, "energy_eV": -1.53}, "HSE06": {"program": "our DFT code", "charge": 0, "energy_eV": -1.49, "by_charge_with_fermi_level_at_valence_band_top_eV": {"0": -1.49}}, "rev-vdW-DF2": {"program": "VASP, shifted towards our DFT code", "charge": 0, "energy_eV": -1.61}, "agreement": {"on_the_sign": "they agree", "spread_eV": 0.12, "spread_as_percent_of_the_mean_size": 8}}, "explaining_quantities": {"about": "These are for the first supercell, and the charges that came out stable, except those whose energy is only an estimate. Each functional relaxes from the last one's structure, and stops once it's predicted to gain under 8 meV more (16 in r²SCAN, after its first step), so distances may be a few hundredths of an Å off its own minimum, or still the last one's. One k-point can split bonds that should be equal, by as much as 6% for a soft centre in a narrow gap, and so a splitting of that size doesn't show a real distortion. A guest's move off its site may be false too. Orbitals are Kohn–Sham ones at the supercell's one k-point, which misses the band edges, and count from that functional's own valence-band top with no correction for the cell's charge, so they aren't transition levels. The nearest atoms needn't all be bonded.", "host_band_edges_on_r²SCAN+rVV10's_structure_with_the_mean_potentials_aligned": {"r²SCAN+rVV10": {"valence_band_top_eV": 0.0, "conduction_band_bottom_eV": 1.8}, "HSE06": {"valence_band_top_eV": -0.23, "conduction_band_bottom_eV": 2.04}}, "host_static_permittivity_in_r²SCAN_principal_values": [7.4, 12.0, 12.9], "r²SCAN+rVV10": {"moments_and_shares": "within VASP's atomic spheres", "nearest_atoms_of_the_replaced_atom_Å": {"Ge": [2.36, 2.39]}, "by_charge": {"0": {"nearest_atoms_Å": {"Ge": [1.81, 1.84]}, "guest_off_its_site_Å": 0.72, "largest_move_of_a_host_atom_Å": 0.2, "the_cell's_moment_μB": 0, "highest_filled_orbital": {"eV": -0.09, "percent_on_the_guest": 0}, "lowest_empty_orbital": {"eV": 1.98, "percent_on_the_guest": 2}}, "-2": {"nearest_atoms_Å": {"Ge": [1.82, 1.83]}, "guest_off_its_site_Å": 0.79, "largest_move_of_a_host_atom_Å": 0.42, "the_cell's_moment_μB": 0, "highest_filled_orbital": {"eV": 1.2, "percent_on_the_guest": 1}, "lowest_empty_orbital": {"eV": 1.83, "percent_on_the_guest": 0}}}}, "HSE06": {"moments_and_shares": "Hirshfeld's and Voronoi's, in our DFT code", "nearest_atoms_of_the_replaced_atom_Å": {"Ge": [2.36, 2.38]}, "by_charge": {"0": {"is_settled": false, "nearest_atoms_Å": {"Ge": [1.8, 1.82]}, "guest_off_its_site_Å": 0.72, "largest_move_of_a_host_atom_Å": 0.21, "the_cell's_moment_μB": 0, "highest_filled_orbital": {"eV": -0.13, "percent_on_the_guest": 0}, "lowest_empty_orbital": {"eV": 2.5, "percent_on_the_guest": 1}}, "-2": {"is_settled": false, "nearest_atoms_Å": {"Ge": [1.81, 1.81]}, "guest_off_its_site_Å": 0.8, "largest_move_of_a_host_atom_Å": 0.44, "the_cell's_moment_μB": 0, "highest_filled_orbital": {"eV": 1.34, "percent_on_the_guest": 0}, "lowest_empty_orbital": {"eV": 2.32, "percent_on_the_guest": 0}}}}, "DD-RSH-CAM": {"moments_and_shares": "Hirshfeld's and Voronoi's, in our DFT code", "nearest_atoms_of_the_replaced_atom_Å": {"Ge": [2.36, 2.38]}, "by_charge": {"0": {"is_settled": false, "nearest_atoms_Å": {"Ge": [1.78, 1.8]}, "guest_off_its_site_Å": 0.75, "largest_move_of_a_host_atom_Å": 0.22, "the_cell's_moment_μB": 0, "highest_filled_orbital": {"eV": -0.14, "percent_on_the_guest": 0}, "lowest_empty_orbital": {"eV": 2.66, "percent_on_the_guest": 1}}, "-2": {"is_settled": false, "nearest_atoms_Å": {"Ge": [1.78, 1.78]}, "guest_off_its_site_Å": 0.85, "largest_move_of_a_host_atom_Å": 0.44, "the_cell's_moment_μB": 0, "highest_filled_orbital": {"eV": 1.32, "percent_on_the_guest": 0}, "lowest_empty_orbital": {"eV": 2.49, "percent_on_the_guest": 0}}}}}, "structure": {"host": {"relaxed_in": "r²SCAN+rVV10", "relaxed_by": "our DFT code", "cell": {"a": 5.086, "b": 10.189, "c": 11.909}, "sites": [["Ge", "4c", 0.25, 0, 0.2344], ["Ge", "4d", 0.7054, 0.25, 0.25], ["As", "8e", 0.0785, 0.5855, 0.8689], ["Se", "8e", 0.0714, 0.6565, 0.3899]], "starting_structure": "a measured one from the Crystallography Open Database"}, "defect_in_r²SCAN+rVV10": {"supercell_vectors_Å": [[10.172, 0.0, 0.0], [0.0, 10.189, 0.0], [0.0, 0.0, 11.909]], "the_16_nearest_atoms_from_the_guest_by_charge_Å": {"0": [["Ge", 0.84, -1.37, -0.83], ["Ge", -1.23, 0.95, -0.99], ["Se", 0.11, 2.03, -2.65], ["Se", 1.75, -2.91, 0.74], ["As", -0.73, -2.39, -2.43], ["As", -2.45, -0.64, -2.42], ["As", -2.38, 2.61, 0.5], ["As", 2.61, -0.58, -2.39], ["As", 2.59, 2.73, 0.48], ["Ge", 0.97, 3.64, -1.14], ["Ge", 3.71, 1.07, -0.94], ["Se", -2.48, 0.14, 3.3], ["Se", 2.5, 0.13, 3.28], ["Ge", -4.13, -1.45, -0.77], ["Se", -3.21, -3.05, 0.71], ["Ge", -1.83, -4.04, -0.96]], "-2": [["Ge", 0.88, -1.37, -0.83], ["Ge", -1.22, 0.95, -0.97], ["Se", 0.06, 2.11, -2.6], ["Se", 1.78, -2.82, 0.76], ["As", -0.73, -2.45, -2.37], ["As", -2.41, -0.64, -2.44], ["As", -2.32, 2.57, 0.58], ["As", 2.55, -0.5, -2.45], ["As", 2.52, 2.6, 0.58], ["Ge", 3.65, 1.05, -0.93], ["Ge", 0.97, 3.66, -1.04], ["Se", -2.59, 0.1, 3.48], ["Se", 2.66, 0.05, 3.48], ["Se", -3.27, -2.96, 0.71], ["As", 0.12, 2.73, 3.6], ["Ge", -4.19, -1.46, -0.93]]}}}, "notes": {"on all the methods": ["Charges from +2 to −2 were calculated, in a supercell of 48 atoms whose images lie 10.2 Å apart. There, at one mean-value k-point, away from Γ, VASP relaxed 40 defect structures with PBEsol, and then, with r²SCAN+rVV10, the best at each charge that the defect held. A relaxation stops, often at its first step in the second functional, once it is predicted to gain under 4 meV more in the first or 8 meV in the second (16 after its first step), and that gain is counted. One that runs out of steps may have up to 50 meV left. The size correction (after Kumagai and Oba) uses a static permittivity of 7.4 to 12.9 by axis. Of the structures in PBEsol, 16 began from random distortions, at charges of 0 and −2. Where PBEsol left other forms near the best there, the lowest few were relaxed in r²SCAN+rVV10 too. Last, two in PBEsol began from the best structure of a nearby charge. That stage found no clearly lower state that is counted.", "At a charge of +2 at least one starting structure didn't settle, or moved atoms too far out for this cell, and is left out.", "An electron that might trap itself beside it wasn't sought.", "Only the nearest neighbours are listed, so longer bonds may be left out.", "Every value leaves out spin–orbit coupling, which in r²SCAN+rVV10 narrows the host's gap by 0.02 eV (1%).", "The host was relaxed with its symmetry kept. On a coarser k-mesh that both codes took, VASP's gap with the supercell's PAW files differs from our DFT code's in HSE06 by −0.019 eV (−0.8%), and in DD-RSH-CAM by −0.036 eV (−1.5%).", "DD-RSH-CAM's share of exact exchange comes from the electronic permittivity in r²SCAN, and wasn't made self-consistent. Fitted to the screening in the random-phase approximation on r²SCAN's bands, its inverse range is 1.19 Å⁻¹.", "The search can still miss a lower structure. In 91 settled defects of a random sample, twelve further random starting structures at each charge that they held lowered the least energy at some Fermi level by over 0.1 eV in 11, in r²SCAN's first supercell. The median of those falls was 0.4 eV (17% of the gap), and the largest 1.9 eV. Counting unstable charges too, 27 of 424 states fell by over 0.1 eV. This record's values include no such further random structures.", "To scale any error here, 0.1 eV is 4.4% of this crystal's gap in HSE06. The tests and other runs of ours that the methods' notes cite mostly used earlier builds of the programs."], "on r²SCAN+rVV10": ["Aligned by the mean electrostatic potential, HSE06's valence-band top lies 0.23 eV below r²SCAN+rVV10's, and its conduction-band bottom 0.24 eV above r²SCAN+rVV10's, whose gap is 1.80 eV with the supercell's settings. Unless it is said below, a deep level stays put while those edges move, so its depth changes by that edge's shift.", "With r²SCAN+rVV10, VASP also relaxed the states that are stable or nearly so in a larger supercell, of 96 atoms whose images lie 14.4 Å apart, and corrected them likewise. That changed their energies by −0.10 eV at 0 and +0.19 eV at −2. The results include those changes, while the structures are the first cell's. Any other charge takes the change of the nearest one that was repeated. Counting from the valence-band top, the first cell alone gave (0/−2) unsettled at 2.02 eV.", "The level (0/−2) is where those two charges cross, but the charge −1 may be stable between them, since no state was found that holds its hole, but with a calculated band mass of 0.74 free-electron masses that would be bound too tightly for a hydrogen-like model. The charge of 0 may not be stable at all, since the state at a charge of −1 may lie lower.", "At a charge of 0, it has 2 Ge at 1.81 to 1.84 Å, where Se had 2 Ge at 2.37 Å, and lies 0.7 Å off the site. At a charge of −2, it has 2 Ge at 1.83 Å, where Se had 2 Ge at 2.37 Å, and lies 0.8 Å off the site.", "These further numbers aren't settled. With a calculated band mass of 0.74 free-electron masses, a hydrogen-like model would bind the hole at a charge of −1 by roughly 0.37 eV, though it doesn't hold for so tight an orbit.", "With the Fermi level at the valence-band top, the formation energy is 2.48 eV at a charge of +2. By these runs that charge is never stable, and in a larger cell the defect may not keep it.", "O₂ is taken as no richer than at 1000 K and 1 bar, and all else is at 0 K.", "The level (0/−2) lies inside r²SCAN's own conduction band, and would leave the gap if it moved with that edge to HSE06's. The level (0/−2) lies so near the conduction-band bottom that the charge −2 may not be stable.", "The chemical potentials rest on energies at 0 K in r²SCAN+rVV10, by our DFT code, of the elements, the host and any competing phases, each relaxed within its symmetry and searched for lower magnetic states in small cells. Those phases were picked from lists of known and predicted crystals by earlier calculations and learned potentials' estimates, so one may have been missed. Unmeasured cells that seem to be only the host with a little of the guest weren't counted.", "The formation energy depends only on the difference between the two chemical potentials, and other pairs may give the same."], "on HSE06": ["Our DFT code then relaxed the perfect cell and three of the defect's structures in HSE06, on the same lattice but without dispersion forces. The perfect cell's atoms moved by up to 0.03 Å, which gained 0.04 eV, and the defect's structures were given the same moves beforehand. The valence-band top and the gap of 2.29 eV are HSE06's by our DFT code for the crystal's own cell, whose atoms were relaxed likewise, but on a k-mesh and with its symmetry kept. That widened the gap by 0.02 eV.", "At each structure's end our DFT code searched for a lower electronic state, with the net spin free. The atoms were held in that search, so it can miss a state that is lower only once they have moved. For the states that count it found none more than 0.03 eV lower.", "With r²SCAN+rVV10, VASP also relaxed the states that are stable or nearly so in a larger supercell, of 96 atoms whose images lie 14.4 Å apart, and corrected them likewise. That changed their energies by −0.10 eV at 0 and +0.19 eV at −2. HSE06 wasn't run in that cell, and its energies at those charges are given the same changes. Any other charge takes the change of the nearest one that was repeated.", "As the Fermi level rises through the gap, the defect's charge seems to go from 0 to −2. (0/−2) isn't settled: at a charge of −1, no state was found that holds its hole, but with a calculated band mass of 0.74 free-electron masses that would be bound too tightly for a hydrogen-like model. Whatever that state's energy, the charges 0 and −2 cross 2.28 eV above the valence-band top and 0.01 eV below the conduction-band bottom. The charge of 0 may not be stable at all, since the state at a charge of −1 may lie lower. No positive state was found to be stable in the gap.", "Counting from the valence-band top, the study from r²SCAN+rVV10's energies, in HSE06's gap of 2.27 eV on r²SCAN's structure, has (0/−2) unsettled at 2.17 eV.", "At a charge of 0, it has 2 Ge at 1.81 Å, where Se had 2 Ge at 2.36 Å, and lies 0.7 Å off the site. At a charge of −2, it has 2 Ge at 1.81 Å, where Se had 2 Ge at 2.36 Å, and lies 0.8 Å off the site.", "The defect's own relaxation in HSE06 gained 0.03 eV at +2, 0.03 eV at 0 and 0.03 eV at −2."], "on DD-RSH-CAM": ["Our DFT code then relaxed the perfect cell and three of the defect's structures in DD-RSH-CAM, on the same lattice but without dispersion forces. The perfect cell's atoms moved by up to 0.03 Å, which gained 0.03 eV, and the defect's structures were given the same moves beforehand. The valence-band top and the gap of 2.46 eV are DD-RSH-CAM's by our DFT code for the crystal's own cell, whose atoms were relaxed likewise, but on a k-mesh and with its symmetry kept. That widened the gap by 0.01 eV. DD-RSH-CAM's share of exact exchange falls from 100% at short range to 12% at long range, which is the inverse of the crystal's electronic permittivity, and is half way between at 0.4 Å.", "At each structure's end our DFT code searched for a lower electronic state, with the net spin free. The atoms were held in that search, so it can miss a state that is lower only once they have moved. For the states that count it found none more than 0.03 eV lower.", "With r²SCAN+rVV10, VASP also relaxed the states that are stable or nearly so in a larger supercell, of 96 atoms whose images lie 14.4 Å apart, and corrected them likewise. That changed their energies by −0.10 eV at 0 and +0.19 eV at −2. DD-RSH-CAM wasn't run in that cell, and its energies at those charges are given the same changes. Any other charge takes the change of the nearest one that was repeated.", "As the Fermi level rises through the gap, the defect's charge seems to go from 0 to −2. (0/−2) isn't settled: at a charge of −1, no state was found that holds its hole, but with a calculated band mass of 0.74 free-electron masses that would be bound too tightly for a hydrogen-like model. Whatever that state's energy, the charges 0 and −2 cross 2.37 eV above the valence-band top and 0.09 eV below the conduction-band bottom. The charge of 0 may not be stable at all, since the state at a charge of −1 may lie lower. No positive state was found to be stable in the gap.", "Counting from the valence-band top, the study from r²SCAN+rVV10's energies, in HSE06's gap of 2.3 eV, has (0/−2) unsettled at 2.17 eV.", "At a charge of 0, it has 2 Ge at 1.79 Å, where Se had 2 Ge at 2.36 Å, and lies 0.7 Å off the site. At a charge of −2, it has 2 Ge at 1.78 Å, where Se had 2 Ge at 2.36 Å, and lies 0.8 Å off the site.", "The defect's own relaxation in DD-RSH-CAM gained 0.05 eV at +2, 0.05 eV at 0 and 0.05 eV at −2."]}, "run_times": ["HSE06 single point, with a search for lower states, in our DFT code (48 atoms): 15 s on one H200.", "HSE06 relaxation, with a search for lower states, in our DFT code (48 atoms): 14 s on one H200.", "HSE06 band edges of the host in our DFT code, 2 runs (24 atoms): 55 to 221 s each on 16 vCPUs (AMD EPYC, Intel Xeon).", "HSE06 relaxation of the host's own cell in our DFT code (24 atoms): 262 s on 8 vCPUs (Intel Xeon).", "HSE06 relaxation, with a search for lower states, in our DFT code, 3 runs (48 atoms): 427 to 456 s each on 8 vCPUs (AMD EPYC).", "DD-RSH-CAM single point, with a search for lower states, in our DFT code (48 atoms): 22 s on one H200.", "DD-RSH-CAM relaxation, with a search for lower states, in our DFT code (48 atoms): 17 s on one H200.", "DD-RSH-CAM band edges of the host in our DFT code, 2 runs (24 atoms): 96 to 401 s each on 16 vCPUs (AMD EPYC, Intel Xeon).", "DD-RSH-CAM relaxation of the host's own cell in our DFT code (24 atoms): 362 s on 8 vCPUs (Intel Xeon).", "DD-RSH-CAM relaxation, with a search for lower states, in our DFT code, 3 runs (48 atoms): 667 to 1,892 s each on 8 vCPUs (AMD EPYC, Intel Xeon).", "HSE06 single point of a reference in our DFT code, 2 runs (2 to 3 atoms): 10 to 26 s each on 8 vCPUs (AMD EPYC).", "r²SCAN+rVV10 single point, with a search for lower states, in our DFT code, 3 runs (48 atoms): 54 to 109 s each on 8 vCPUs (AMD EPYC, Intel Xeon).", "r²SCAN+rVV10 single point of a reference in our DFT code, 2 runs (2 to 3 atoms): 4 to 19 s each on 8 vCPUs (AMD EPYC)."]}